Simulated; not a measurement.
{"title": "Selective deposition: AlH₃(NMe₃) [trihydrido(trimethylamine)aluminium] on a layer of the inhibitor SiMe₃(NMe₂) [(dimethylamino)trimethylsilane] on methylated amorphous SiO₂ (a model of SiOCH), with 2.8 Si–CH₃ and 1.4 OH per nm²", "layer": {"each_molecule_binds_by": "SiMe₃(NMe₂) + H* → SiC₃H₉* + C₂H₇N", "molecules_in_the_full_cell": 1, "molecules_per_nm2": 0.7, "note": "The layer is taken as given here, whether or not it would form and last at a process's temperature."}, "notation": "A star marks what is bound to the surface, and an inhibitor's group is written as its formula in square brackets.", "series": [{"series": "Selective deposition: AlH₃(NMe₃) [trihydrido(trimethylamine)aluminium] on a layer of SiMe₃(NMe₂) [(dimethylamino)trimethylsilane] on each surface", "what_changes": "the surface"}, {"series": "Selective deposition: each precursor on a layer of SiMe₃(NMe₂) [(dimethylamino)trimethylsilane] on methylated amorphous SiO₂ (a model of SiOCH), with 2.8 Si–CH₃ and 1.4 OH per nm²", "what_changes": "the precursor"}, {"series": "Selective deposition: AlH₃(NMe₃) [trihydrido(trimethylamine)aluminium] on a layer of each inhibitor on methylated amorphous SiO₂ (a model of SiOCH), with 2.8 Si–CH₃ and 1.4 OH per nm²", "what_changes": "the inhibitor"}], "method": {"slab": "The slab was cut from a glass that the learned potential PET-MAD-S 1.6 quenched from the melt, and that r²SCAN+rVV10 relaxed to zero stress. Its lower part is held, and the cut bonds there are capped with H or OH. That potential chose which silanols to condense, and CH₃ then took the place of four of the six OH that were left. One OH lies in the open, and the other is sheltered, on a Si that also bears a CH₃. r²SCAN+rVV10 relaxed that, and found none of a learned potential's annealed forms lower. Learned potentials proposed the layer's packing. For this record DFT relaxed all but the 34 held atoms of the slab's 121 (Si₃₀C₇H₂₈O₅₆), in a periodic cell of 12.05 by 12.04 Å at 91° (1.45 nm²) that is 30 Å high.", "dft": "Plane-wave PAW DFT, with a cutoff of 540 eV (around which the plane waves fade out), the Γ point alone, Gaussian smearing of 0.01 eV and a dipole correction. Each gas is one molecule in a box, at the same cutoff. Structures were converged on r²SCAN+rVV10's own forces, to 0.05 eV/Å, or at worst 0.1, unless a doubt says otherwise, by our optimiser, in which a learned potential only chooses the next point. Each energy is then a single point with a search for lower electronic states, magnetic ones included. The values in HSE06-D3(BJ), optB88-vdW, rev-vdW-DF2 and ωB97M-V are such single points on r²SCAN+rVV10's structures, and not those methods' own minima or saddles.", "search": "The structures were proposed by the potential PET-MAD (PET-MAD-S 1.6, learned from r²SCAN without spin), with D3(BJ) added. For binding, the whole precursor was dropped on the layer from up to 32 starts, and the lowest were briefly annealed with the layer. A reaction's own start counts as bound too, unless the potential's way in to it has a hump that would hinder it. A lower start behind such a hump is noted, or listed as a reaction if it binds by over 1.8 eV. Each search's energies count from the lowest, in DFT, of a few forms of the layer alone, among them any lower one that it had itself made. These reactions were searched, unless a note says otherwise: the sort that is fastest on the clean face and up to two others, at the roomiest places that the layer leaves, and the likeliest of a few sorts of attack on the inhibitor. For each, the precursor was lowered into the layer from up to 32 starts, held with its bonds half made, and annealed. The lowest structures were climbed to saddles, or scanned along those bonds. Where the top was low, the precursor was also drawn back out by stages, to look for a higher point on its way in. DFT then converged the best path's top and its products, but didn't follow the path between them. A saddle has a negative curvature in DFT along the reacting bonds, and may have soft unstable motions besides. Where none was reached, the top is a structure that springs held, without the springs' energy, which can lie above or below the true saddle. Where the way in has a top too, the values are for the one whose free energy at 500 K is estimated to be higher, and each rate takes whichever is higher by its own method and temperature. A second learned potential also annealed some of the best structures, and its structure is used where DFT found that clearly lower. A lower pose or path, or another reaction altogether, may exist.", "states": "All of these are r²SCAN+rVV10's, unless a key names another method. An atom's number is its place in the cell, and a bonded neighbour is any atom within about 1.3 times the sum of the covalent radii, which at a saddle can be a mere contact. Energies count from the surface before the step, with any arriving gas far away. A slab's gap and edges are those of the whole thin slab at its k-points, surface states and underside included, so they aren't the material's own. The dipole is the whole cell's, and is positive where its positive end is on top. The room above a site is the mean distance to the inhibitors' nearest heavy atom from points 1.5, 3 and 4.5 Å above it, each counted up to 6 Å. Positions are those of the precursor and the atoms that hold it, with the vacuum along +z.", "rates": "Rates are by transition-state theory, from each named method's energies on r²SCAN+rVV10's structures, with a value for each temperature. The spread is the range of the methods' logarithms. rev-vdW-DF2 and optB88-vdW are close kin, so their agreement shows little. Gases are ideal, with their translation, rigid rotation, symmetry number and spin. Calculated vibrations are r²SCAN+rVV10's harmonic ones, of the whole molecule and of the surface's light atoms that it engages. A small imaginary one counts as real, and any under 50 cm⁻¹ is raised to that. Estimated vibrations come from a rule of ours, which turns a gas's rigid motions into soft vibrations and is fitted to calculated ones, so their prefactors are only typical ones. On 919 calculated states, most of them outside that fit, it misses the free energy's thermal part by 12% on average (about 13-fold in a rate at 280 °C), and by far more with bulky ligands, so it's shifted to match a like calculated state where there is one. For a bulky precursor that is bonded or reacting on an insulator's layer, that shift instead comes from fits of ours to how tightly its structure is held, made on about 4,000 calculated states. With each face left out in turn, they miss those states' thermal part by 5% on average (about threefold in a rate at 250 °C). They're less sure in the most crowded states, and at a top that is no saddle. Every site is taken to cover 0.2 nm², to match the calculated one, to ignore its neighbours and to trap each molecule that strikes it while it's empty. Desorption follows from that by detailed balance. “At once” marks a constant over kT/h, about 10¹³ s⁻¹, where this theory fails and no spread is given. A reaction's rate is how fast an unreacted site is converted for good, if that were its only reaction. A product can fall back until its by-product leaves, or until a further step uses it up, which is assumed to take a second. Only the time that a site spends unreacted is counted, so a rate can exceed that step's. The rate includes the wait for a molecule, so it can't exceed the collisions, and methods that all reach that limit may still differ on the barrier. Tunnelling, other conformers and a weakly bound molecule's free gliding are left out, so the spread isn't the whole error. These are single steps on an ideal face, and not rates of growth."}, "known_errors": ["This method's transition states missed our check against measurements: r²SCAN+rVV10 put 18 of 19, mostly of small molecules on silicon and metals, lower against the gas than experiments do, and was off by 0.38 eV on average (76% of their mean size, or 3.7 decades in a rate at 250 °C), and rev-vdW-DF2 by 0.30 eV (59%). A second check judged r²SCAN+rVV10's mean errors by pass marks that we fixed beforehand. Its measurements are mostly of small molecules, and its desorptions mostly of weakly bound ones, near 200 K. The 55 free-energy barriers to desorption from metals were 22% off, mostly too high, which passes, but is no better than guessing one value for all (rev-vdW-DF2 was 30% off, mostly too low, and misses). Without Au and Ag r²SCAN+rVV10's error is 32%, which would miss. The 31 on bare oxides and graphite were 18% off, which passes (rev-vdW-DF2 was 29% off, and misses). The 20 prefactors of desorption were 1.5 decades off, mostly too high, which only just passes, but is no better than guessing one value for all. The 16 free-energy barriers to a first reaction on metals were 26% off, mostly too low, which misses (rev-vdW-DF2 was 26% off, mostly too low, and misses). The 14 free-energy barriers to a layer's decomposition on metals were 51% off, mostly too high, which misses, and is no better than guessing one value for all (rev-vdW-DF2 was 50% off, and misses). The worst was four times too high, in a perfect layer that left its fragments no free site, and 3 more layers gave no value. The 10 chances that a precursor reacts at a collision were 4.2 decades off, too high in 8, which misses, and is no better than guessing one value for all (rev-vdW-DF2 was 4.0 decades off, too high in 8, and misses). About half of those references are our estimates from the dose that saturates a face, whereas the calculation is for its best site. The 12 chances that H₂ or CH₄ reacts at a collision with a metal were 1.6 decades off, too high in 12, which passes (rev-vdW-DF2 was 1.0 decades off, too high in 10, and passes). The 43 full layers' densities were 27% off, which misses. On metals the outcome was right for 42 of 43 molecules that react on heating, and 18 of 27 that leave whole, which misses. Another 5 of its slowest cases hadn't ended. No rate was checked for a precursor of Mo, Ru or Hf, on a native oxide, or for any precursor on a layer.", "The layer is one packing in a small periodic cell, on an ideal slab, and a missing molecule repeats in every cell. A real layer has a range of gaps, and boundaries and dirt, and can spread aside to make room. A co-reactant can also change it, as by hydrolysing a silane's remaining ligands. So these numbers don't say whether a real film grows. No barrier in a layer has been checked against a measurement.", "Forty cases on layers were searched again, from another seed and with twice the effort. In r²SCAN+rVV10, 76 bound states moved by 0.06 eV on average (5% of the binding), and three were lower by 0.2 to 0.9 eV. 126 reactions' tops moved by 0.15 eV (13% of their mean distance from the gas's level): 12 were lower by 0.2 to 1.3 eV, and 14 higher by 0.2 to 1.0. So the fastest rate at 250 °C moved over a hundredfold on 17 of 75 faces. Both searches share their potentials and their rules for sites, and can miss the same path.", "Outside the rates, energies are electronic ones, extrapolated to no smearing, with no zero-point, thermal or entropy terms and no spin–orbit coupling. They hold for this slab and coverage, and the slab's size wasn't varied for this case.", "These are calculated steps on ideal slabs, and no forecast of whether or where a film grows, even where the methods agree. A rule that we built on such steps called 22 of 50 published cases of selective deposition rightly (44%), where always saying “no selectivity” gets 25.", "The SiOCH slab may not be in its lowest form. "], "doubts": ["This is one patch of 1.5 nm² of one glass, whose sites differ from each other and from other patches'. It has strained small rings, and hollows about 5 Å deep. Its methyls are all on top, where a real low-k film also has them inside, and often pores."], "on_the_full_layer": {"the_layer_alone": {"room_above_the_roomiest_site_Å": 6.0, "gap_eV": {"r²SCAN+rVV10": 5.81, "HSE06-D3(BJ)": 6.68}, "band_edges_from_the_vacuum_eV": {"r²SCAN+rVV10": {"highest_filled": -7.05, "lowest_empty": -1.24}, "HSE06-D3(BJ)": {"highest_filled": -7.72, "lowest_empty": -1.04}}, "dipole_e_Å": 0.0}, "binding": {"value": {"quantity": "adsorption energy of the whole precursor, which is negative where it binds", "eV": {"r²SCAN+rVV10": -0.53, "HSE06-D3(BJ)": -0.59, "optB88-vdW": -0.7, "rev-vdW-DF2": -0.49, "ωB97M-V": -0.59}, "agreement": "The slab's 5 methods with dispersion agree on the sign, and span 0.21 eV, or 40% of r²SCAN+rVV10's value."}, "held_by": "no bond or hydrogen bond, going by distances", "shortest_distances_Å": {"its H to the face's Si": 3.0}, "height_of_its_Al_above_the_undisturbed_layer's_highest_heavy_atom_Å": -0.1, "bader_charge_of_the_bound_molecule_e": 0.01}, "reactions": [{"sort": "exchange of its H with the face's O–H", "equation": "O–H* + AlH₃(NMe₃) → O–AlH₂(NMe₃)* + H₂"}, {"sort": "loss of its NMe₃ to the gas", "equation": "AlH₃(NMe₃) → AlH₃* + NMe₃", "outcome": "Its products lie above any top that was found, so it rises to them.", "values": [{"quantity": "reaction energy with all the products on the surface, from the layer and the gas apart", "eV": {"r²SCAN+rVV10": 0.27, "HSE06-D3(BJ)": 0.16, "optB88-vdW": 0.02, "rev-vdW-DF2": 0.22, "ωB97M-V": 0.2}, "agreement": "The slab's 5 methods with dispersion agree on the sign, and span 0.25 eV, or 93% of r²SCAN+rVV10's value."}, {"quantity": "reaction energy with its last product in the gas, from the layer and the gas apart", "eV": {"r²SCAN+rVV10": 0.63, "HSE06-D3(BJ)": 0.57, "optB88-vdW": 0.53, "rev-vdW-DF2": 0.57, "ωB97M-V": 0.59}, "agreement": "The slab's 5 methods with dispersion agree on the sign, and span 0.10 eV, or 16% of r²SCAN+rVV10's value."}], "states": [{"state": "the products on the surface", "energy_eV": 0.27, "lengths_Å": {"Al122–O76": 2.01, "Al122–N127": 5.9}, "height_of_its_Al_above_the_undisturbed_layer's_highest_heavy_atom_Å": -1.4, "bonded_neighbours_Å": {"O76": "Si67 1.65, Si69 1.68, Al122 2.01", "Al122": "H124 1.59, H123 1.60, H125 1.60, O76 2.01", "N127": "C129 1.45, C128 1.45, C126 1.45"}, "bader_charges_e": {"O76": -1.73, "Al122": 2.34, "N127": -1.04}, "gap_eV": {"r²SCAN+rVV10": 3.46, "HSE06-D3(BJ)": 4.41}, "dipole_e_Å": -0.38}, {"state": "the surface without what leaves", "energy_eV": 0.63, "lengths_Å": {"Al122–O76": 2.02}, "height_of_its_Al_above_the_undisturbed_layer's_highest_heavy_atom_Å": -1.4, "bonded_neighbours_Å": {"O76": "Si67 1.64, Si69 1.68, Al122 2.02", "Al122": "H124 1.59, H123 1.59, H125 1.60, O76 2.02"}, "bader_charges_e": {"O76": -1.73, "Al122": 2.34}, "gap_eV": {"r²SCAN+rVV10": 4.82, "HSE06-D3(BJ)": 5.6}, "dipole_e_Å": -0.46}], "positions_Å": {"the products on the surface": "Si67 3.35 10.28 13.93; Si69 6.01 11.27 14.40; O76 4.53 10.71 14.98; Al122 4.26 10.63 16.97; H123 4.22 9.05 17.22; H124 2.92 11.47 17.12; H125 5.61 11.36 17.41; C126 2.30 5.94 18.52; N127 2.76 4.95 17.56; C128 3.52 3.90 18.21; C129 3.56 5.59 16.52; H130 3.13 6.44 19.04; H131 1.67 5.45 19.26; H132 1.71 6.70 18.01; H133 2.90 3.42 18.97; H134 4.44 4.27 18.69; H135 3.80 3.14 17.47; H136 4.46 6.07 16.93; H137 2.97 6.36 16.02; H138 3.85 4.84 15.78"}}, {"sort": "an attack across the Si–O bond that anchors the inhibitor", "equation": "O–[C₃H₉Si]* + AlH₃(NMe₃) → O–AlH₂(NMe₃)* + [C₃H₉Si]H", "outcome": "DFT converged a saddle. On the way in between the inhibitors, the potential found no hump that lay above both its own top of the reaction and a level 1.1 eV under the gas.", "doubts": ["Some of these results are doubtful; see the notes after them."], "values": [{"quantity": "energy of the saddle, from the layer and the gas apart", "eV": {"r²SCAN+rVV10": 0.28, "HSE06-D3(BJ)": 0.23, "optB88-vdW": 0.13, "rev-vdW-DF2": 0.36, "ωB97M-V": 0.22}, "agreement": "The slab's 5 methods with dispersion agree on the sign, and span 0.23 eV, or 82% of r²SCAN+rVV10's value."}, {"quantity": "barrier, from the bound precursor to the saddle", "eV": {"r²SCAN+rVV10": 0.8, "HSE06-D3(BJ)": 0.82, "optB88-vdW": 0.83, "rev-vdW-DF2": 0.85, "ωB97M-V": 0.81}, "agreement": "The slab's 5 methods with dispersion span 0.05 eV, or 6% of r²SCAN+rVV10's value."}, {"quantity": "reaction energy with all the products on the surface, from the layer and the gas apart", "eV": {"r²SCAN+rVV10": -0.93, "HSE06-D3(BJ)": -0.95, "optB88-vdW": -1.06, "rev-vdW-DF2": -0.88, "ωB97M-V": -0.96}, "agreement": "The slab's 5 methods with dispersion agree on the sign, and span 0.18 eV, or 19% of r²SCAN+rVV10's value."}, {"quantity": "reaction energy with its last product in the gas, from the layer and the gas apart", "eV": {"r²SCAN+rVV10": -0.65, "HSE06-D3(BJ)": -0.58, "optB88-vdW": -0.64, "rev-vdW-DF2": -0.61, "ωB97M-V": -0.62}, "agreement": "The slab's 5 methods with dispersion agree on the sign, and span 0.07 eV, or 11% of r²SCAN+rVV10's value."}], "states": [{"state": "the reaction's top", "energy_eV": 0.28, "lengths_Å": {"Si109–H123": 1.67, "Al122–O106": 1.92, "Si109–O106": 1.96, "Al122–H123": 1.71}, "height_of_its_Al_above_the_undisturbed_layer's_highest_heavy_atom_Å": -2.7, "bonded_neighbours_Å": {"O106": "Si71 1.62, Si109 1.96, Al122 1.92", "Si109": "H123 1.67, C114 1.87, C118 1.88, C110 1.91, O106 1.96", "Al122": "H124 1.59, H125 1.59, H123 1.71, O106 1.92, N127 2.11", "H123": "Si109 1.67, Al122 1.71"}, "bader_charges_e": {"O106": -1.71, "Si109": 2.97, "Al122": 2.4, "H123": -0.78}, "gap_eV": {"r²SCAN+rVV10": 4.94, "HSE06-D3(BJ)": 5.7}, "dipole_e_Å": 0.1}, {"state": "the products on the surface", "energy_eV": -0.93, "lengths_Å": {"Si109–H123": 1.49, "Al122–O106": 1.73, "Si109–O106": 5.16, "Al122–H123": 4.14}, "height_of_its_Al_above_the_undisturbed_layer's_highest_heavy_atom_Å": -0.9, "bonded_neighbours_Å": {"O106": "Si71 1.58, Al122 1.73", "Si109": "H123 1.49, C114 1.87, C110 1.87, C118 1.87", "Al122": "H124 1.59, H125 1.60, O106 1.73, N127 2.01", "H123": "Si109 1.49"}, "bader_charges_e": {"O106": -1.7, "Si109": 2.9, "Al122": 2.42, "H123": -0.72}, "gap_eV": {"r²SCAN+rVV10": 5.08, "HSE06-D3(BJ)": 5.86}, "dipole_e_Å": 0.11}, {"state": "the surface without what leaves", "energy_eV": -0.65, "lengths_Å": {"Al122–O106": 1.73}, "height_of_its_Al_above_the_undisturbed_layer's_highest_heavy_atom_Å": -0.8, "bonded_neighbours_Å": {"O106": "Si71 1.58, Al122 1.73", "Al122": "H124 1.60, H125 1.60, O106 1.73, N127 2.01"}, "bader_charges_e": {"O106": -1.7, "Al122": 2.42}, "gap_eV": {"r²SCAN+rVV10": 5.18, "HSE06-D3(BJ)": 5.95}, "dipole_e_Å": 0.14}], "notes_on_the_results": {"doubts": ["Its saddle wasn't followed down to the reactants and the products."]}}], "rates": {"celsius": [150, 250, 350], "gas_pressure_Pa": 10, "log10_collisions_with_a_site_per_second": [4.4, 4.4, 4.3], "the_whole_molecule": {"vibrations": "estimated", "entropy_of_adsorption_J_per_mol_K_at_250_C_and_1_bar": -157, "desorption": {"log10_prefactor_per_second_at_250_C": 16.4, "arrhenius_activation_energy_eV_at_250_C": {"r²SCAN+rVV10": 0.41, "rev-vdW-DF2": 0.38, "optB88-vdW": 0.59, "HSE06-D3(BJ)": 0.48, "ωB97M-V": 0.48}, "log10_rate_constant_per_second": {"r²SCAN+rVV10": [11.4, 12.4, 13.0], "rev-vdW-DF2": [11.8, 12.7, "at once"], "optB88-vdW": [9.4, 10.7, 11.6], "HSE06-D3(BJ)": [10.6, 11.7, 12.5], "ωB97M-V": [10.7, 11.8, 12.5], "spread": [2.4, 2.0, null]}}, "log10_share_of_sites_taken_if_it_did_not_react": {"r²SCAN+rVV10": [-7.0, -8.0, -8.7], "rev-vdW-DF2": [-7.4, -8.3, -8.9], "optB88-vdW": [-4.9, -6.3, -7.3], "HSE06-D3(BJ)": [-6.2, -7.4, -8.1], "ωB97M-V": [-6.2, -7.4, -8.1], "spread": [2.5, 2.0, 1.6]}}, "reactions": [{"equation": "O–H* + AlH₃(NMe₃) → O–AlH₂(NMe₃)* + H₂"}, {"equation": "AlH₃(NMe₃) → AlH₃* + NMe₃", "note": "Its energy rises all the way to its products, with no transition state.", "vibrations": "estimated", "desorption_of_its_by_product": {"log10_rate_constant_per_second": {"r²SCAN+rVV10": ["at once", "at once", "at once"], "rev-vdW-DF2": ["at once", "at once", "at once"], "optB88-vdW": [11.2, 12.1, 12.6], "HSE06-D3(BJ)": [12.3, 12.9, "at once"], "ωB97M-V": [12.6, "at once", "at once"]}}, "log10_chance_that_a_colliding_molecule_reacts_before_it_leaves": {"r²SCAN+rVV10": [-7.7, -6.6, -5.9], "rev-vdW-DF2": [-7.1, -6.1, -5.5], "optB88-vdW": [-6.2, -5.1, -4.4], "HSE06-D3(BJ)": [-6.8, -5.8, -5.1], "ωB97M-V": [-7.1, -6.0, -5.3], "spread": [1.5, 1.5, 1.5]}, "log10_rate_per_site_per_second_if_it_were_the_only_reaction": {"r²SCAN+rVV10": [-3.3, -2.2, -1.5], "rev-vdW-DF2": [-2.6, -1.7, -1.1], "optB88-vdW": [-1.8, -0.7, -0.1], "HSE06-D3(BJ)": [-2.4, -1.4, -0.7], "ωB97M-V": [-2.7, -1.6, -1.0], "spread": [1.5, 1.5, 1.4]}}, {"equation": "O–[C₃H₉Si]* + AlH₃(NMe₃) → O–AlH₂(NMe₃)* + [C₃H₉Si]H, where the inhibitor's group is in square brackets", "vibrations": "calculated and estimated", "over_its_transition_state_from_the_bound_molecule": {"log10_prefactor_per_second_at_250_C": 10.2, "log10_rate_constant_per_second": {"r²SCAN+rVV10": [0.3, 2.2, 3.5], "rev-vdW-DF2": [-0.4, 1.7, 3.0], "optB88-vdW": [-0.1, 1.9, 3.2], "HSE06-D3(BJ)": [0.0, 2.0, 3.3], "ωB97M-V": [0.2, 2.1, 3.4], "spread": [0.7, 0.5, 0.5]}}, "log10_rate_per_site_per_second_if_it_were_the_only_reaction": {"r²SCAN+rVV10": [-6.8, -5.9, -5.2], "rev-vdW-DF2": [-7.8, -6.7, -5.9], "optB88-vdW": [-5.0, -4.4, -4.0], "HSE06-D3(BJ)": [-6.2, -5.4, -4.8], "ωB97M-V": [-6.0, -5.3, -4.7], "spread": [2.8, 2.3, 1.9]}}]}}, "run_times": ["annealing of the layer with the learned potential PET-MAD and D3(BJ) (121 atoms): 353 s on 16 vCPUs (AMD EPYC).", "search for the precursor's poses on the layer with the learned potential PET-MAD and D3(BJ) (138 atoms): 837 s on 16 vCPUs (AMD EPYC).", "search for the precursor's reaction in the layer with the learned potential PET-MAD and D3(BJ), 3 runs (138 atoms): 2,032 to 3,216 s each on 16 vCPUs (AMD EPYC, Intel Xeon).", "r²SCAN+rVV10 relaxation of a molecule in the DFT code, with the learned potential PET-MAD choosing the steps, 4 runs (2 to 17 atoms): 13 to 101 s each on 8 vCPUs (AMD EPYC, Intel Xeon).", "r²SCAN+rVV10 single point of a molecule in the DFT code, with a search for lower electronic states, 4 runs (2 to 17 atoms): 18 to 95 s each on 8 vCPUs (AMD EPYC, Intel Xeon).", "r²SCAN+rVV10 relaxation, with the learned potential PET-MAD choosing the steps, 14 runs (121 to 138 atoms): 27 to 126 s each on 16 vCPUs (AMD EPYC, Intel Xeon).", "anneals by molecular dynamics, and relaxations with a learned potential, and not DFT, 4 runs (138 atoms): 130 to 155 s each on one shared H100.", "r²SCAN+rVV10 single point, with a search for lower electronic states, 11 runs (121 to 138 atoms): 66 to 203 s each on 16 vCPUs (AMD EPYC, Intel Xeon).", "r²SCAN+rVV10 search for a saddle in the DFT code, with the learned potential PET-MAD choosing the steps, 3 runs (138 atoms): 158 to 782 s each on 16 vCPUs (AMD EPYC, Intel Xeon).", "r²SCAN+rVV10 held relaxation, with the learned potential PET-MAD choosing the steps, 2 runs (138 atoms): 108 to 372 s each on 16 vCPUs (AMD EPYC, Intel Xeon).", "rev-vdW-DF2 single point, with a search for lower electronic states (121 atoms): 50 s on 16 vCPUs (AMD EPYC).", "optB88-vdW single point, with a search for lower electronic states (121 atoms): 70 s on 16 vCPUs (AMD EPYC).", "HSE06-D3(BJ) single point, with a search for lower electronic states (121 atoms): 13 s on one H200.", "ωB97M-V single point, with a search for lower electronic states (121 atoms): 31 s on one H200.", "rev-vdW-DF2 single point of a molecule in the DFT code, with a search for lower electronic states, 4 runs (2 to 17 atoms): 10 to 34 s each on 8 vCPUs (AMD EPYC, Intel Xeon).", "optB88-vdW single point of a molecule in the DFT code, with a search for lower electronic states, 4 runs (2 to 17 atoms): 10 to 47 s each on 8 vCPUs (AMD EPYC, Intel Xeon).", "HSE06-D3(BJ) single point of a molecule in the DFT code, with a search for lower electronic states, 4 runs (2 to 17 atoms): 9 to 45 s each on 8 vCPUs (AMD EPYC, Intel Xeon).", "ωB97M-V single point of a molecule in the DFT code, with a search for lower electronic states, 4 runs (2 to 17 atoms): 25 to 172 s each on 8 vCPUs (AMD EPYC, Intel Xeon).", "rev-vdW-DF2 single points on 10 structures in the DFT code, with a search for lower electronic states (138 atoms): 1,533 s on 16 vCPUs (Intel Xeon).", "optB88-vdW single points on 10 structures in the DFT code, with a search for lower electronic states (138 atoms): 519 s on 16 vCPUs (AMD EPYC).", "HSE06-D3(BJ) single points on 10 structures in the DFT code, with a search for lower electronic states (138 atoms): 2,188 s on 16 vCPUs (AMD EPYC).", "ωB97M-V single points on 10 structures in the DFT code, with a search for lower electronic states (138 atoms): 5,018 s on 16 vCPUs (AMD EPYC).", "r²SCAN+rVV10 force constants by finite differences in the DFT code, 3 runs (121 to 138 atoms): 778 to 1,882 s each on 16 vCPUs (AMD EPYC, Intel Xeon).", "r²SCAN+rVV10 force constants by finite differences in the DFT code (17 atoms): 853 s on 8 vCPUs (AMD EPYC)."]}